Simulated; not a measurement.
{"formula": "C14H14Br2O2Se", "space_group": "P-1", "property": "electric field gradients and quadrupole couplings", "method": {"name": "r²SCAN+rVV10", "program": "dft", "known_error": "In our tests on 74 crystals, 83 quadrupole couplings of various elements lay typically 10% from the measured ones, and within 25% four times in five, though small ones can be far off."}, "notes": ["The gradients are for atoms at rest. Vzz is the tensor's principal value of largest size. A coupling is the size of eQVzz/h, for the isotope's tabulated quadrupole moment Q (Stone, IAEA, INDC(NDS)-0833, 2021). A site's number counts its element's sites in the structure's order.", "Our tests had no ²H. Where water or a CH₃, NH₃ or NH₄ group turns, a measured coupling is an average, and can be far smaller.", "The remaining notes are on the crystal's structure and ground state.", "In a crystal of molecules, the gap in r²SCAN+rVV10 was typically 35 to 45% narrower than by G₀W₀ in our tests."], "caution": "Some of these results are doubtful; see the notes after them.", "values": {"sites": {"C1": {"Vzz_1e21_V_per_m2": -3.6, "asymmetry": 0.1}, "C2": {"Vzz_1e21_V_per_m2": 2.87, "asymmetry": 0.24}, "C3": {"Vzz_1e21_V_per_m2": 2.27, "asymmetry": 0.15}, "C4": {"Vzz_1e21_V_per_m2": 4.68, "asymmetry": 0.11}, "C5": {"Vzz_1e21_V_per_m2": 2.09, "asymmetry": 0.24}, "C6": {"Vzz_1e21_V_per_m2": 2.14, "asymmetry": 0.19}, "C7": {"Vzz_1e21_V_per_m2": 2.61, "asymmetry": 0.9}, "C8": {"Vzz_1e21_V_per_m2": 4.71, "asymmetry": 0.08}, "C9": {"Vzz_1e21_V_per_m2": 2.9, "asymmetry": 0.2}, "C10": {"Vzz_1e21_V_per_m2": -3.55, "asymmetry": 0.15}, "C11": {"Vzz_1e21_V_per_m2": 3.04, "asymmetry": 0.21}, "C12": {"Vzz_1e21_V_per_m2": 2.47, "asymmetry": 0.92}, "C13": {"Vzz_1e21_V_per_m2": 2.03, "asymmetry": 0.24}, "C14": {"Vzz_1e21_V_per_m2": 3.01, "asymmetry": 0.17}, "H1": {"Vzz_1e21_V_per_m2": 2.85, "asymmetry": 0.06, "isotope": "2H", "quadrupole_coupling_size_MHz": 0.197, "highest_NQR_line_MHz": 0.151}, "H2": {"Vzz_1e21_V_per_m2": 2.67, "asymmetry": 0.08, "isotope": "2H", "quadrupole_coupling_size_MHz": 0.185, "highest_NQR_line_MHz": 0.142}, "H3": {"Vzz_1e21_V_per_m2": 2.7, "asymmetry": 0.07, "isotope": "2H", "quadrupole_coupling_size_MHz": 0.186, "highest_NQR_line_MHz": 0.143}, "H4": {"Vzz_1e21_V_per_m2": 2.9, "asymmetry": 0.07, "isotope": "2H", "quadrupole_coupling_size_MHz": 0.2, "highest_NQR_line_MHz": 0.153}, "H5": {"Vzz_1e21_V_per_m2": 2.83, "asymmetry": 0.09, "isotope": "2H", "quadrupole_coupling_size_MHz": 0.196, "highest_NQR_line_MHz": 0.151}, "H6": {"Vzz_1e21_V_per_m2": 2.82, "asymmetry": 0.08, "isotope": "2H", "quadrupole_coupling_size_MHz": 0.195, "highest_NQR_line_MHz": 0.15}, "H7": {"Vzz_1e21_V_per_m2": 2.68, "asymmetry": 0.09, "isotope": "2H", "quadrupole_coupling_size_MHz": 0.185, "highest_NQR_line_MHz": 0.143}, "H8": {"Vzz_1e21_V_per_m2": 2.86, "asymmetry": 0.06, "isotope": "2H", "quadrupole_coupling_size_MHz": 0.198, "highest_NQR_line_MHz": 0.151}, "H9": {"Vzz_1e21_V_per_m2": 2.88, "asymmetry": 0.07, "isotope": "2H", "quadrupole_coupling_size_MHz": 0.199, "highest_NQR_line_MHz": 0.153}, "H10": {"Vzz_1e21_V_per_m2": 2.85, "asymmetry": 0.09, "isotope": "2H", "quadrupole_coupling_size_MHz": 0.197, "highest_NQR_line_MHz": 0.152}, "H11": {"Vzz_1e21_V_per_m2": 2.69, "asymmetry": 0.08, "isotope": "2H", "quadrupole_coupling_size_MHz": 0.186, "highest_NQR_line_MHz": 0.143}, "H12": {"Vzz_1e21_V_per_m2": 2.83, "asymmetry": 0.09, "isotope": "2H", "quadrupole_coupling_size_MHz": 0.195, "highest_NQR_line_MHz": 0.151}, "H13": {"Vzz_1e21_V_per_m2": 2.79, "asymmetry": 0.08, "isotope": "2H", "quadrupole_coupling_size_MHz": 0.193, "highest_NQR_line_MHz": 0.149}, "H14": {"Vzz_1e21_V_per_m2": 2.82, "asymmetry": 0.08, "isotope": "2H", "quadrupole_coupling_size_MHz": 0.195, "highest_NQR_line_MHz": 0.15}, "O1": {"Vzz_1e21_V_per_m2": 16.8, "asymmetry": 0.66, "isotope": "17O", "quadrupole_coupling_size_MHz": 10.4, "highest_NQR_line_MHz": 2.91}, "O2": {"Vzz_1e21_V_per_m2": 16.9, "asymmetry": 0.61, "isotope": "17O", "quadrupole_coupling_size_MHz": 10.5, "highest_NQR_line_MHz": 2.95}, "Se": {"Vzz_1e21_V_per_m2": -33.7, "asymmetry": 0.77}, "Br1": {"Vzz_1e21_V_per_m2": 43.9, "asymmetry": 0.04, "Vzz_axis": "towards a neighbouring Se", "isotope": "79Br", "quadrupole_coupling_size_MHz": 328, "highest_NQR_line_MHz": 164}, "Br2": {"Vzz_1e21_V_per_m2": 46.7, "asymmetry": 0.05, "Vzz_axis": "towards a neighbouring Se", "isotope": "79Br", "quadrupole_coupling_size_MHz": 349, "highest_NQR_line_MHz": 175}}}, "structure": {"cell": {"a": 7.676, "b": 8.589, "c": 11.505, "alpha": 85.06, "beta": 87.19, "gamma": 75.33}, "sites": [["C", "2i", 0.0334, 0.0469, 0.3339], ["C", "2i", 0.0445, 0.6633, 0.7046], ["C", "2i", 0.0836, 0.1906, 0.3008], ["C", "2i", 0.1119, 0.763, 0.3624], ["C", "2i", 0.1459, 0.9491, 0.6346], ["C", "2i", 0.1825, 0.273, 0.9784], ["C", "2i", 0.2242, 0.6621, 0.679], ["C", "2i", 0.2361, 0.8409, 0.036], ["C", "2i", 0.2296, 0.3829, 0.8959], ["C", "2i", 0.2403, 0.1069, 0.9648], ["C", "2i", 0.2748, 0.8031, 0.6423], ["C", "2i", 0.332, 0.3267, 0.7978], ["C", "2i", 0.349, 0.0515, 0.8681], ["C", "2i", 0.3941, 0.1624, 0.7846], ["H", "2i", 0.0031, 0.5529, 0.7279], ["H", "2i", 0.009, 0.7519, 0.3032], ["H", "2i", 0.0597, 0.7571, 0.4521], ["H", "2i", 0.1037, 0.3126, 0.0559], ["H", "2i", 0.1867, 0.0581, 0.6055], ["H", "2i", 0.1765, 0.7856, 0.1109], ["H", "2i", 0.1829, 0.8149, 0.9553], ["H", "2i", 0.2235, 0.1865, 0.2788], ["H", "2i", 0.1906, 0.5105, 0.9093], ["H", "2i", 0.2315, 0.6653, 0.3526], ["H", "2i", 0.3822, 0.7941, 0.0354], ["H", "2i", 0.3981, 0.9238, 0.857], ["H", "2i", 0.4143, 0.7999, 0.6198], ["H", "2i", 0.4779, 0.1198, 0.7094], ["O", "2i", 0.1655, 0.9096, 0.3334], ["O", "2i", 0.1858, 0.0105, 0.0492], ["Se", "2i", 0.4151, 0.4684, 0.6825], ["Br", "2i", 0.2802, 0.3573, 0.5121], ["Br", "2i", 0.4129, 0.4269, 0.1639]], "relaxed_in": "r²SCAN+rVV10", "starting_structure": "a measured one from the Crystallography Open Database"}, "ground_state": {"method": "r²SCAN+rVV10", "program": "dft", "energy_above_hull_meV_per_atom": 213, "magnetic_order": "none"}, "notes_on_the_results": {"notes": ["By Löwdin's projections, Br1's p orbital along the axis of Vzz holds 1.52 electrons, and the two across it 1.95 each on average; Br2's p orbital along the axis of Vzz holds 1.50 electrons, and the two across it 1.95 each on average. These counts move charge from anions to cations, so they compare only between sites with like neighbours, and to about 0.03 electron. In our tests such counts followed large changes of a gradient, but not always those of about 10%.", "Where the asymmetry is near 1, Vzz's sign and axis say little.", "The remaining notes are on the crystal's structure and ground state.", "Its volume ends 5% smaller than in the measured structure from which it began. The calculation leaves out thermal and zero-point expansion."]}, "run_times": {"this_property": ["r²SCAN+rVV10 single point with electric field gradients (66 atoms, 60 k-points): 31 s on 16 vCPUs (AMD EPYC).", "r²SCAN+rVV10 single point (66 atoms, 60 k-points): 48 s on 16 vCPUs (AMD EPYC).", "Together these used 21 vCPU-minutes."]}}